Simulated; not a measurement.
{"formula": "NiGa5", "space_group": "I4/mcm", "property": "plasma frequency and Fermi velocity", "method": {"name": "r²SCAN", "program": "The DFT code and BoltzTraP2 26.3.1", "known_error": "In our tests on 28 metals, its plasma frequencies missed the measured ones by 13% in the median and were mostly too high, most of all in the magnets Fe and FeSn, at 1.7 and 2.6 times the measured."}, "notes": ["BoltzTraP2 interpolated the bands from 1800 irreducible k-points. The sums over the Fermi surface are at 300 K, without spin–orbit coupling. The plasma frequency is Drude's, unscreened. All electrons are taken to have one mean free path λ, which isn't calculated. Correlations that make electrons heavier are left out."], "structure": {"cell": {"a": 6.276, "c": 9.604}, "sites": [["Ni", "4a", 0, 0, 0.25], ["Ga", "4c", 0, 0, 0], ["Ga", "16l", 0.1505, 0.6505, 0.1431]], "relaxed_in": "r²SCAN", "starting_structure": "a calculated one from the Materials Project"}, "values": {"plasma_frequency_eV": 5.02, "rms_fermi_velocity_1e5_m_per_s": 8.66, "resistivity_times_mean_free_path_1e-16_ohm_m2": 18.5, "lowest_plasma_frequency_eV": 3.74, "highest_plasma_frequency_eV": 6.91, "resistivity_times_mean_free_path_along_best_axis_1e-16_ohm_m2": 11.0, "resistivity_times_mean_free_path_along_worst_axis_1e-16_ohm_m2": 28.1}, "ground_state": {"method": "r²SCAN", "program": "dft", "energy_above_hull_meV_per_atom": 35, "magnetic_order": "none"}, "notes_on_the_results": {"notes": ["The plasma frequency is 3.74 eV in the ab plane and 6.91 along c, with a root mean square of 5.02.", "The resistivity times λ is 28.1 × 10⁻¹⁶ Ω m² in the ab plane and 11.0 along c, with a harmonic mean of 18.5."]}, "run_times": {"this_property": ["r²SCAN single point with band energies (12 atoms, 245 k-points, bands at 50 k-points): 10 s on 4 vCPUs (AMD EPYC).", "r²SCAN single point with band energies, 9 runs (12 atoms, 245 k-points): from 11 s (bands at 320 k-points) to 59 s (bands at 900 k-points) on 16 vCPUs, summing to 3.4 min.", "BoltzTraP2, band interpolation and Boltzmann transport, 5 runs (12 atoms): from 9 s (5 bands, 50 irreducible k-points) to 39 s (6 bands, 1,800 irreducible k-points) on 4 vCPUs (AMD EPYC), summing to 89 s.", "Together these used 61 vCPU-minutes."]}}